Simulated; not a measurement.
{"formula": "Ca6Sb3As", "space_group": "P2_1/c", "property": "Mössbauer parameters", "of": {"nucleus": "121Sb"}, "method": {"name": "r²SCAN+rVV10", "program": "dft", "known_error": "In our tests its isomer shifts missed 16 measured ones by 0.5 mm/s on average, and its quadrupole couplings missed 83 measured ones of various elements, three of them Sb's, by 10% in the median."}, "notes": ["The parameters are for atoms at rest. Velocities are for the γ ray of 37.13 keV. The coupling is eQVzz, for the ground level's tabulated quadrupole moment Q of −543 mb (Stone, IAEA, INDC(NDS)-0833, 2021). A site's number counts its element's sites in the structure's order.", "The isomer shift is against InSb, from the density at the nucleus by a straight line that is fitted to the measured shifts of 16 sites. In our tests that line put InSb itself at +0.47 mm/s, and not at zero. How well it ranks similar crystals hasn't been tested.", "Spin–orbit coupling is left out, which can move the gradients at and beside Sb. In our tests it moved some heavy elements' by next to nothing, and Bi's in Bi₂Se₃ by over half.", "The remaining notes are on the crystal's structure and ground state.", "The gap in r²SCAN+rVV10 is typically 20 to 30% too narrow, by our tests."], "structure": {"cell": {"a": 7.615, "b": 8.109, "c": 13.138, "beta": 124.8}, "sites": [["Ca", "4e", 0.1299, 0.1819, 0.4367], ["Ca", "4e", 0.2421, 0.701, 0.4237], ["Ca", "4e", 0.4003, 0.073, 0.2574], ["Sb", "2a", 0, 0, 0], ["Sb", "4e", 0.2222, 0.0742, 0.7461], ["As", "2d", 0.5, 0, 0.5]], "relaxed_in": "r²SCAN+rVV10", "starting_structure": "a calculated one from the Alexandria database"}, "values": {"sites": {"Sb1": {"isomer_shift_mm_per_s": 1.47, "quadrupole_coupling_mm_per_s": -3.64, "Vzz_1e21_V_per_m2": 8.31, "asymmetry": 0.75, "Vzz_axis": "at 65° to its shortest bond (to Ca)"}, "Sb2": {"isomer_shift_mm_per_s": 1.23, "quadrupole_coupling_mm_per_s": 2.43, "Vzz_1e21_V_per_m2": -5.54, "asymmetry": 0.57, "Vzz_axis": "at 19° to its shortest bond (to Ca)"}}, "mean_isomer_shift_mm_per_s": 1.31}, "ground_state": {"method": "r²SCAN+rVV10", "program": "dft", "energy_above_hull_meV_per_atom": 73, "magnetic_order": "none"}, "notes_on_the_results": {"notes": ["By Löwdin's projections, Sb1's valence shell holds 1.56 s and 4.37 p electrons, of which the p orbital along the axis of Vzz holds 1.45 electrons, and the two across it 1.46 each on average; Sb2's valence shell holds 1.62 s and 4.34 p electrons, of which the p orbital along the axis of Vzz holds 1.46 electrons, and the two across it 1.44 each on average. These counts move charge from anions to cations, so they compare only between sites with like neighbours, and to about 0.03 electron. In our tests an imbalance of under 0.2 electron followed the gradient poorly. In a few test crystals an s electron was worth about −19 mm/s of shift, and a p electron +1."]}, "run_times": {"this_property": ["r²SCAN+rVV10 single point with electric field gradients (20 atoms, 60 k-points): 20 s on 16 vCPUs (AMD EPYC).", "r²SCAN+rVV10 single point (20 atoms, 60 k-points): 30 s on 16 vCPUs (AMD EPYC).", "Together these used 13 vCPU-minutes."]}}